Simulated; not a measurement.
{"formula": "Nd2CuO4", "space_group": "I4/mmm", "property": "the electronic and static permittivities, Born charges and optical vibrations at Γ", "method": {"name": "the dielectric response, starting from the crystal as relaxed in r²SCAN0", "program": "our DFT code", "run_in": "PBEsol+U", "as_run": ["Perturbation theory here doesn't take r²SCAN0 with spin, so the crystal was relaxed again in PBEsol+U, with a U of 7 eV on Cu. Its cell is then 0.2% smaller, and its gap on the k-mesh is 0.31 eV."], "in_general": "Perturbation theory gives the electronic permittivity and Born charges, without dispersion corrections. Where it can't take the ground state's functional, the crystal is relaxed in another. Harmonic vibrations give the ions' part. Against measurements, r²SCAN's electronic permittivity was typically 5% off (HSE06's 2%), at worst 31% high or 66% low, and the top frequency 3%. Across 120 crystals, r²SCAN's static permittivity was typically 4% off below 20, and 21% above. Our DFT code gives the electrons' response and force constants. A repeat uses VASP. Our own scripts take slopes where VASP gives only forces or Berry phases, impose symmetry and sum rules, find the modes, and apply Gonze and Lee's formulas.", "caveats": ["In our tests on other crystals, without a U, PBEsol's electronic permittivity was typically 10% above measurement, and more at narrow gaps.", "Our PAW files hold the 4f electrons of Nd in the core, as those of a trivalent ion, so its 4f moments and levels are left out unless a method treats that shell by name."]}, "notes": ["Our DFT code calculated the response to a field and the vibrations at Γ by perturbation theory in PBEsol+U, for the relaxed crystal, in its magnetic order and averaged over that order's domains."], "structure": {"cell": {"a": 3.938, "c": 12.184}, "sites": [["Nd", "4e", 0, 0, 0.3514], ["Cu", "2a", 0, 0, 0], ["O", "4c", 0, 0.5, 0], ["O", "4d", 0, 0.5, 0.25]], "relaxed_in": "r²SCAN0", "starting_structure": "a measured one from the Crystallography Open Database"}, "values": {"electronic_permittivity": 6.93, "static_permittivity": 19.1, "refractive_index": 2.632, "birefringence": 0.705, "lowest_optical_vibration_at_Γ_in_cm⁻¹": 122, "highest_vibration_at_Γ_without_the_longitudinal_shift_in_cm⁻¹": 506, "highest_vibration_at_Γ_with_the_longitudinal_shift_in_cm⁻¹": 577}, "notes_on_the_results": {"notes": ["Perturbation theory here doesn't take r²SCAN0 with spin, so the crystal was relaxed again in PBEsol+U, with a U of 7 eV on Cu. Its cell is then 0.2% smaller, and its gap on the k-mesh is 0.31 eV. In our tests on other crystals, without a U, PBEsol's electronic permittivity was typically 10% above measurement, and more at narrow gaps.", "Electronic permittivity ε∞, with the ions held: 8.10 in the plane of a and b and 4.58 along c, with a mean of 6.93. Well below the gap and above the vibrations, the mean gives a refractive index of 2.632, and the birefringence is 0.705, with the lower index for a field along c.", "Born charges in e, as means over directions: Nd +3.99, Cu +2.06 (principal values +0.62, +2.79 and +2.79), O1 −2.39 (principal values −3.23, −2.03 and −1.92), O2 −2.63 (principal values −2.82, −2.82 and −2.23).", "Static permittivity, with the ions free and the cell held: 21.6 in the plane of a and b and 14.1 along c, with a mean of 19.1. Of the 12.2 that the ions add to the mean, 4.07 comes from the vibration at 268 cm⁻¹ (kinetic energy 81% O and 18% Cu), 2.72 from that at 258 cm⁻¹ (85% O) and 2.41 from that at 122 cm⁻¹ (52% Cu, 27% O and 22% Nd). The polar vibrations' mean frequency, weighted by what each adds and taken over inverse squares, is 203 cm⁻¹.", "Optical vibrations at Γ, without the longitudinal shift, in cm⁻¹: 122* (×2), 122 (×2), 129*, 227, 258*, 261, 268* (×2), 350, 364* (×2), 503*, 503* (×2), 506 (×2). Those marked * are infrared-active. The lowest one's kinetic energy is 52% Cu, 27% O and 22% Nd, and the highest one's 99% O. With the field that a long polar wave brings, the highest frequency in any direction is 577 cm⁻¹, and that vibration's kinetic energy is 85% O and 11% Cu."]}, "run_times": {"this_calculation": ["Our DFT code, PBEsol+U single point, 6 runs (14 atoms, spin-polarised): from 5 s (36 k-points, light settings) to 24 s (256 k-points) on 4 vCPUs (AMD EPYC), summing to 73 s.", "Our DFT code, PBEsol+U search for the lowest filling of the orbitals, 2 runs (14 atoms, 3×3×3 k-mesh, spin-polarised, light settings): 4 to 7 s each on 4 vCPUs (AMD EPYC).", "Our DFT code, PBEsol+U relaxation (14 atoms, 120 k-points, spin-polarised, 6 steps): 15 s on 16 vCPUs (AMD EPYC).", "Our DFT code, PBEsol+U single point with band energies, 3 runs (14 atoms, 200 k-points, spin-polarised): from 6 s (bands at 44 k-points) to 12 s (bands at 33 k-points) on 16 vCPUs, summing to 27 s.", "Our DFT code, PBEsol+U DFPT Γ-point phonons, permittivity and Born charges with their ground state (14 atoms, 200 k-points, 800-point k-mesh for the field's response in a reduced basis, spin-polarised): 11 min on 16 vCPUs (AMD EPYC).", "Together these used 3.3 vCPU-hours."]}}